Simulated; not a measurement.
{"formula": "TiSiAs", "space_group": "P4/nmm", "property": "orbital make-up of the electronic states", "method": {"name": "r²SCAN, with Löwdin's projections of the states", "program": "our DFT code", "known_error": "In our tests on 61 crystals, our DFT code and VASP agreed within 0.05 eV on a centre and 1 point on a share nine times in ten, but another choice of orbitals often changes a share by 10 to 60% of itself, and typically moves a centre by 0.1 eV, or by 0.3 for an early metal's d and 0.7 for a metal's p."}, "notes": ["Our DFT code projects the states on free atoms' orbitals, made orthogonal by Löwdin's method, and our own script averages over energy, so counts and shares are approximate.", "A shell's centre is the mean energy of the middle 80% of its filled states, over all its element's atoms, and its marks are the means around their 10% and 90% points. Its count includes its share of the bonds, so a formally empty shell has one too.", "Energies are from the Fermi level, and states are counted down to −17 eV. A shell may have gaps between its marks, so its centre is a mean and needn't be a level. Weight in a distant band can pull a mark far out, and the centre too.", "Densities of states are of both spins, and are converged to about 5%, except beside narrow peaks and in dips. Those at the Fermi level are averaged over about 0.1 eV, so beside a steep edge they take in its tail.", "The rest of the states lies in shells that aren't named, such as most elements' outer s, or in no orbital, as between the atoms. Most metals' empty p shells aren't projected on, so their neighbours' counts and shares take in part of that weight."], "values": {"filled_shells": {"Ti 3d": {"electrons_per_atom": 3.0, "centre_eV": -1.83, "lower_mark_eV": -6.2, "upper_mark_eV": -0.4}, "Si 3p": {"electrons_per_atom": 2.9, "centre_eV": null, "lower_mark_eV": null, "upper_mark_eV": -1.0}, "As 4s": {"electrons_per_atom": 1.7, "centre_eV": -10.75, "lower_mark_eV": -12.6, "upper_mark_eV": -6.9}, "As 4p": {"electrons_per_atom": 3.5, "centre_eV": -2.95, "lower_mark_eV": -6.0, "upper_mark_eV": -0.9}}, "states_at_the_fermi_level_per_eV_per_atom": 0.35, "mean_states_per_eV_per_atom_in_ranges_from_the_fermi_level": {"−1.5 to 0 eV": 0.65, "−0.3 to 0 eV": 0.39, "0 to 0.3 eV": 0.32, "0 to 1.5 eV": 0.3}, "shares_at_the_fermi_level_percent": {"Ti 3d": 59, "As 4p": 21, "Si 3p": 14, "As 4s": 1, "the rest": 5}, "states_at_the_fermi_level_per_eV_per_atom_of_its_element": {"Ti 3d": 0.63, "Si 3p": 0.14, "As 4s": 0.007, "As 4p": 0.22}}, "structure": {"origin_choice": 2, "cell": {"a": 3.465, "c": 7.85}, "sites": [["Ti", "2c", 0.25, 0.25, 0.2607], ["Si", "2a", 0.75, 0.25, 0], ["As", "2c", 0.25, 0.25, 0.6158]], "relaxed_in": "r²SCAN", "starting_structure": "a calculated one from the Alexandria database"}, "ground_state": {"method": "r²SCAN", "program": "our DFT code", "energy_above_hull_meV_per_atom": 50, "magnetic_order": "none"}, "notes_on_the_results": {"notes": ["Part of Si 3p lies far down, among the s bands, which pull its lower mark down to −9.4 eV, and can pull its centre too, which comes out at −3.89 eV, so neither is given as a value.", "Within 1.5 eV of the Fermi level the density of states, per eV and atom and averaged over about 0.1 eV, is highest (1.08) at the lower end of that range. Within 1.5 eV of the Fermi level it is lowest (0.26) at +1.30 eV."]}, "run_times": {"this_property": ["Our DFT code, r²SCAN single point with density of states (6 atoms, 500 k-points, 3,249-point k-mesh for the density of states): 24 s on 4 vCPUs (AMD EPYC)."]}}